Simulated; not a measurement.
{"formula": "Y2RuIn3", "space_group": "P6_3/mmc", "property": "Bader charges", "method": {"name": "r²SCAN, with Bader's analysis of the density", "program": "our DFT code", "known_error": "In our tests on over 100 crystals, our DFT code's and VASP's mean charges of an element differed by 0.01 e in the median, and by about 0.3 e at most, in perchlorates, where our DFT code's match a calculation with all the electrons."}, "notes": ["A Bader charge is not an oxidation state: in a salt it's usually smaller, and in an alloy it also counts how the atoms share the space.", "Our own script averages the atoms' charges, and gives any maximum of the density on a bond between two like atoms of a non-metal or metalloid to those atoms.", "Electrons between the atoms, as in an electride, count as an atom's unless the density has a maximum there."], "structure": {"cell": {"a": 5.823, "c": 9.178}, "sites": [["Y", "4f", "1/3", "2/3", 0.0527], ["Ru", "2a", 0, 0, 0], ["In", "6h", 0.8349, 0.6698, 0.25]], "relaxed_in": "r²SCAN", "starting_structure": "a calculated one from the Alexandria database"}, "values": {"mean_charges_e": {"Y": 1.53, "Ru": -1.31, "In": -0.58}, "mean_basin_volumes_Å3": {"Y": 17.6, "Ru": 25.8, "In": 24.6}}, "ground_state": {"method": "r²SCAN", "program": "our DFT code", "energy_above_hull_meV_per_atom": 52, "magnetic_order": "none"}, "run_times": {"this_property": ["Our DFT code, r²SCAN single point with Bader charges (12 atoms, 486 k-points): 39 s on 4 vCPUs (AMD EPYC)."]}}